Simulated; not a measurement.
{"formula": "Sc0.7Ti2.3InN", "space_group": "Pm-3m", "property": "random alloy", "of": {"alloy": "(Sc1-xTix)3InN", "x": 0.767}, "method": {"name": "r²SCAN on a special quasirandom cell of 50 atoms, at 0 K and without the entropy of mixing", "program": "The DFT code, and icet 4.0 for the arrangement", "known_error": "We have no test on such alloys, and in our tests on eight alloys of two metals, the mixing energy missed the measured or fitted one by 17 meV per atom on average, and by 48 in Cu–Au."}, "notes": ["In our tests on metals, r²SCAN made strong magnets' moments 14% too large on average, and gave moments to many that have no magnetic order, which can also shift a mixing energy.", "Without a U, r²SCAN's gap in a compound with moments on an open d shell can be several times too narrow, or missing.", "The distances are means over each shared site's 2 nearest atoms."], "values": {"mixing_energy_meV_per_atom": 21.6, "interaction_parameter_eV_per_shared_site": 0.202, "formation_energy_eV_per_atom": -1.023, "net_spin_moment_μB_per_atom": null, "mean_sizes_of_spin_moments_in_atomic_spheres_μB": {"Ti": 0.37}, "density_g_per_cm3": 5.84, "volume_Å3_per_atom": 15.38, "volume_above_vegards_law_percent": -0.1, "mean_nearest_neighbour_distances_Å": {"Sc–N": 2.19, "Ti–N": 2.11}}, "structure": {"cell": {"a": 4.254}, "sites": [[{"Sc": 0.233, "Ti": 0.767}, "3c", 0, 0.5, 0.5], ["In", "1a", 0, 0, 0], ["N", "1b", 0.5, 0.5, 0.5]], "relaxed_in": "r²SCAN", "starting_structure": "one between the relaxed Sc3InN and Ti3InN, both begun in the structure of Sc3InN, which is a measured one from the Crystallography Open Database"}, "ground_state": {"method": "r²SCAN", "program": "dft", "energy_above_hull_meV_per_atom": 46}, "notes_on_the_results": {"notes": ["Among measured and predicted phases the hull is of Ti2N (P4_2/mnm), Ti3InN (Cmcm) and ScIn (P4/mmm), and lies 24 meV per atom below the end members in this structure, from which the mixing energy is taken.", "The mixing energy takes the end members on the cell's own k-points, and would be 21.7 meV per atom with them on their usual meshes. In our tests on small cells of metals, the k-points left errors of up to 4 meV per atom in the mixing energy.", "The cell's spins were started in the antiferromagnetic order that was found for Ti3InN. No other start was tried, so a lower state may exist, and a real alloy's spins may be disordered. The mixing energy is taken from each end member's own lowest state, which for Sc3InN has no moments.", "Of its spins, 1 of the 23 on Ti ended reversed.", "The cell's net moment of 0.07 μB per atom doesn't count as a value, since it depends on how this one arrangement shares the atoms between the two directions of spin.", "The structure is the supercell's average, in Sc3InN's symmetry, and the atoms lie up to 0.14 Å from its sites. A learned potential took the relaxation's first steps, and DFT finished it.", "The formation energy is relative to ω-Ti (lower in r²SCAN than its usual form), hcp Sc (ferromagnetic in r²SCAN, unlike the real metal; the moments lower that metal by about 40 meV per Sc atom), tetragonal In and N₂ molecules."]}, "run_times": {"this_property": ["r²SCAN single point, 5 runs (5 atoms): from 4 s (500 k-points, spin-polarised, light settings) to 5 s (500 k-points, light settings) on 4 vCPUs, summing to 22 s.", "r²SCAN relaxation (5 atoms, 500 k-points, 4 steps): 6 s on 4 vCPUs (Intel Xeon 6975P-C).", "r²SCAN single point with band energies (5 atoms, 500 k-points, bands at 118 k-points): 6 s on 4 vCPUs (AMD EPYC 9R45).", "The learned potential PET-MAD, first guess at the structure, which DFT may not use (5 atoms): 13 s on 4 vCPUs (AMD EPYC).", "r²SCAN single point, 12 runs: from 6 s (5 atoms, 432 k-points, spin-polarised, light settings) to 27 s (10 atoms, 216 k-points, spin-polarised, light settings) on 4 vCPUs (Intel Xeon), summing to 3.1 min.", "r²SCAN single point, 5 runs: from 18 s (10 atoms, 864 k-points, spin-polarised) to 4.1 min (50 atoms, 140 k-points, spin-polarised) on 16 vCPUs, summing to 7.1 min.", "r²SCAN relaxation, 2 runs (5 atoms, 500 k-points, spin-polarised, 4 steps): 18 to 20 s each on 4 vCPUs (Intel Xeon).", "r²SCAN relaxation, 3 runs (spin-polarised): from 25 s (10 atoms, 294 k-points, 6 steps) to 15 min (50 atoms, 60 k-points, 5 steps) on 16 vCPUs (Intel Xeon), summing to 15 min.", "r²SCAN single point with band energies (10 atoms, 864 k-points, bands at 158 k-points, spin-polarised): 52 s on 16 vCPUs (Intel Xeon).", "The learned potential PET-OMat, relaxations of the shaken end members, with the choice of their supercell (50 atoms): 27 s on 4 vCPUs (AMD EPYC).", "icet and the learned potential PET-OMat, search for a special quasirandom structure, and its relaxation to start DFT from (50 atoms): 27 s on 4 vCPUs (AMD EPYC).", "Together these used 6.6 vCPU-hours.", "Its runs, timed or not, include those on its pure end members."]}}